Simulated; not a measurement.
{"subject": "Diffusion of one Ti adatom on Ni(111) under 1.5% of biaxial tension", "series": ["Adatoms on Ni(111) under 1.5% of biaxial tension, in which the adatom changes", "Ti adatoms on Ni(111), under strain, in which the biaxial strain changes"], "substrate": "The cell has Ni₆₄ and one adatom, in 10.20 × 10.20 Å at 60°, and is 22.0 Å high. It was cut from the fcc crystal (a = 3.554 Å in RPBE), with close-packed rows along x, and its lowest 32 atoms are held. In RPBE the slab's moments of over 0.3 μB are all parallel. The clean slab was relaxed in each semilocal method, also from one random shake, which found nothing lower by over 0.02 eV. No other reconstruction was tried, whatever the real face does.", "method": {"RPBE": "Plane-wave PAW in the DFT code, with a cutoff of 420 eV (the middle of a smooth one), 3 × 3 k-points centred on Γ, Gaussian smearing of 0.15 eV extrapolated to zero, and a dipole correction. Spin is collinear, with a free moment. Each site and saddle is converged to 0.03 eV/Å on DFT's own forces, and each saddle's DFT curvature along its path is negative or nearly zero, unless a doubt says otherwise. Forces had an SCF tolerance of 1e-6 eV an atom, which is looser than the default. Each energy had the default, and the program's search for lower electronic states. In a magnetic slab that search keeps the order of the slab's moments.", "r²SCAN+rVV10": "Converged in the same way at its own lattice constant (-2.5%), with a cutoff of 510 eV. Its points began at RPBE's, and it had no search of its own for other sites or paths.", "search": "The learned potential PET-OMat-S v1.0.0, corrected to this case's 11 RPBE points, proposed the structures. From 6 unlike places it found 2 sites and traced 2 paths between sites, and 4 exchanges with one surface atom, of which DFT followed the lowest if it came within about 0.6 eV of the hops. Every energy here is DFT's, but which sites a saddle joins, and the stability of each point in other directions, rest on that corrected potential. An exchange that DFT didn't follow can still end far below the adatom's lowest site.", "left_out": "The energies have no zero-point or thermal part, and no spin–orbit coupling. The cell is neutral, and the surface has no defects but those named."}, "known_errors": ["No measurement on a strained, capped, alloyed or partly covered metal was compared. Against 87 measured barriers on flat faces, mostly of metals, r²SCAN+rVV10's median error is 26% (0.08 eV), more often too high than too low, which misses our mark of 20%. Between cases that share an adatom or a substrate and differ by over 0.1 eV, it has the right order in 169 of 186 pairs, with a mean error of 47% of the mean difference. The measurements have errors too, and those of different laboratories sometimes differ severalfold. On the 67 that all three have, the median errors are 25% in r²SCAN+rVV10, 26% in PBEsol and 19% in RPBE.", "Against 26 measured adsorption energies of metal atoms, nearly all on metals, r²SCAN+rVV10's median error is 26% (0.53 eV; always guessing the measured median gives 15%), and it binds too strongly in 21. That misses our mark of 10%.", "A harder search from other starts, begun on another potential, was made for 24 random cases of this sort. It changed none of 31 barriers by over 0.03 eV, and 2 more had a value in only one of the searches. Rearranged structures are only met by chance, and it met one over 0.1 eV below the usual search's lowest in 1 of those cases. In one its lowest site was 1.6 eV (20%) higher.", "In 15 random cases on flat metals, two more layers with a finer k-mesh and more vacuum changed barriers by a mean of 0.01 eV (2% of their mean size) and at most 0.03 eV, and adsorption energies by a mean of 0.04 eV (1% or less of their mean size) and at most 0.14 eV. In 1 case the larger cell gave no barrier. In one more the two cells' lowest sites were unlike structures, 2.8 eV apart.", "In 11 random cases on flat metals, a wider cell changed barriers by a mean of 0.01 eV (3% of their mean size) and at most 0.07 eV, and adsorption energies by a mean of 0.04 eV (1% of their mean size) and at most 0.11 eV. In one more the two cells' lowest sites were unlike structures, 1.1 eV apart."], "meanings": "An adsorption energy is from the clean slab and the free atom, and is negative where the atom binds. A barrier for hopping is the highest saddle on the lowest route that was found from the adatom's lowest site to a copy of it, less that site's energy. A structure counts as rearranged, and not as a site, if an atom of the slab has left its place, or if the adatom lies over 2 Å below where it would touch the slab from above (by covalent radii).", "energies_eV": {"barrier for hopping, in the easiest direction": {"RPBE": 0.128, "r²SCAN+rVV10": 0.134}, "adsorption energy": {"RPBE": -4.908, "r²SCAN+rVV10": -4.953}}, "rates_per_second": {"about": "At 25, 100, 250 and 400 °C, for crossing one copy of that saddle from the site that its barrier counts from, by transition-state theory with no tunnelling or recrossing. Every method takes RPBE's prefactors, which treat the adatom alone, on a held slab, as a quantum harmonic oscillator. The prefactors haven't been checked against measurements, and an error of 0.1 eV in a barrier changes a rate 49-fold at 25 °C and 5.6-fold at 400 °C.", "hopping, in the easiest direction": {"prefactor": "2.9e12, 2.9e12, 2.9e12, 2.9e12 (from vibrations of 3.6, 3.7 and 7.9 THz at the site, and 4.6 and 7.7 THz across the saddle)", "RPBE": "2.0e10, 5.5e10, 1.7e11, 3.2e11", "r²SCAN+rVV10": "1.6e10, 4.5e10, 1.5e11, 2.9e11"}}, "routes_in_RPBE": {"barrier for hopping, in the easiest direction": "Routes of this height span the whole plane. On the corrected potential one of them has 2 moves, of 1.5 and 1.5 Å, and advances by (1.3, -2.2) Å."}, "sites_and_saddles_in_RPBE": {"lowest site": {"place": "an hcp hollow (above an atom of the second layer)", "nearest_neighbours_A": "3 Ni at 2.22", "height_over_the_clean_slab's_outermost_atom_A": 1.59, "most_displaced_atom_of_the_slab": "Ni, by 0.09 Å", "adatom's_Bader_charge_e": 1.04, "adatom's_Hirshfeld_moment_muB_along_the_top_layer's": -0.4, "change_in_the_work_function_eV": -0.97, "atoms_around_the_adatom_A": "Ti 0.00 0.00 0.00; Ni 1.35 0.78 -1.58; Ni 0.00 -1.56 -1.58; Ni -1.35 0.78 -1.58; Ni 2.53 -1.46 -1.55; Ni 0.00 2.93 -1.55; Ni -2.54 -1.46 -1.55; Ni 0.00 0.00 -3.60"}, "saddle of the hop": {"energy_over_the_lowest_site_eV": 0.128, "place": "0.2 Å from a bridge", "nearest_neighbours_A": "2 Ni at 2.17, 1 Ni at 2.46", "height_over_the_clean_slab's_outermost_atom_A": 1.62, "most_displaced_atom_of_the_slab": "Ni, by 0.13 Å", "adatom's_Bader_charge_e": 1.04, "adatom's_Hirshfeld_moment_muB_along_the_top_layer's": -0.5, "change_in_the_work_function_eV": -0.97, "adatom's_rough_share_of_the_motion_along_the_path": 0.9, "atoms_around_the_adatom_A": "Ti 0.00 0.00 0.00; Ni 0.53 1.32 -1.64; Ni -0.88 -1.12 -1.63; Ni 1.68 -0.97 -1.51; Ni -2.04 1.18 -1.53; Ni 3.03 1.22 -1.59; Ni 0.46 -3.23 -1.59; Ni -0.82 0.47 -3.62; Ni -0.82 3.43 -1.60; Ni -3.38 -1.01 -1.60; Ni 1.73 0.47 -3.63; Ni 0.46 -1.74 -3.63; Ni 1.74 3.45 -1.61; Ni -2.12 -3.23 -1.61"}, "other site 1": {"energy_over_the_lowest_site_eV": 0.101, "place": "an fcc hollow (above no atom of the second layer)", "nearest_neighbours_A": "2 Ni at 2.22, 1 Ni at 2.23", "height_over_the_clean_slab's_outermost_atom_A": 1.64, "most_displaced_atom_of_the_slab": "Ni, by 0.07 Å", "adatom's_Bader_charge_e": 1.04, "adatom's_Hirshfeld_moment_muB_along_the_top_layer's": -0.47, "change_in_the_work_function_eV": -0.99, "atoms_around_the_adatom_A": "Ti 0.00 0.00 0.00; Ni 1.32 -0.77 -1.61; Ni -0.02 1.53 -1.61; Ni -1.34 -0.77 -1.60; Ni 2.53 1.47 -1.60; Ni -0.02 -2.95 -1.60; Ni -2.56 1.47 -1.60; Ni 1.26 0.73 -3.65; Ni -0.02 -1.47 -3.65; Ni -1.29 0.73 -3.65"}}, "clean_surface": {"work_function_eV": {"RPBE": 4.81, "r²SCAN+rVV10": 4.9}, "top_layer's_d_band_centre_from_the_Fermi_level_eV": {"RPBE": {"Ni": -1.37}}, "largest_Hirshfeld_moment_of_an_atom_muB": {"RPBE": 0.71, "r²SCAN+rVV10": 0.85}}, "free_atom": {"moment_muB": {"RPBE": 3.7, "r²SCAN+rVV10": 4.0}, "note": "Each is that method's lowest state, while the real atom has 2 unpaired electrons (by ASE's table)."}, "run_times": ["r²SCAN+rVV10 relaxation of a bulk metal in the DFT code (1 atoms): 9 s on 8 vCPUs (AMD EPYC).", "r²SCAN+rVV10 relaxation of a clean slab (64 atoms): 590 s on 16 vCPUs (AMD EPYC).", "RPBE relaxation of a bulk metal in the DFT code (1 atoms): 8 s on 8 vCPUs (AMD EPYC).", "RPBE relaxation of a clean slab, 2 runs (64 atoms): 48 to 397 s each on 16 vCPUs (AMD EPYC, Intel Xeon).", "search for sites and paths on the learned potential PET-OMat-S v1.0.0 (65 atoms): 112 s on 8 vCPUs (AMD EPYC).", "RPBE single points that steer the search in the DFT code, 2 runs (65 atoms): 18 to 19 s each on one H100.", "search for sites and paths on the learned potential PET-OMat-S v1.0.0, corrected to the DFT points so far, 2 runs (65 atoms): 83 to 90 s each on 8 vCPUs (AMD EPYC, Intel Xeon).", "RPBE points that settle a minimum, and its search for lower states, in the DFT code, 2 runs (65 atoms): 30 to 33 s each on one H100.", "RPBE points that settle a saddle, and its search for lower states, in the DFT code (65 atoms): 46 s on one H100.", "RPBE single point of a clean slab, with the search for lower states, in the DFT code (64 atoms): 233 s on 16 vCPUs (Intel Xeon).", "RPBE states of a free atom in the DFT code (1 atoms): 65 s on 8 vCPUs (AMD EPYC).", "RPBE single points for the adatom's vibrations in the DFT code, 2 runs (65 atoms): 24 to 31 s each on one H100.", "r²SCAN+rVV10 single point of a clean slab, with the search for lower states, in the DFT code (64 atoms): 931 s on 16 vCPUs (Intel Xeon).", "r²SCAN+rVV10 states of a free atom in the DFT code (1 atoms): 75 s on 8 vCPUs (AMD EPYC).", "r²SCAN+rVV10 points that settle a minimum, and its search for lower states, in the DFT code, 2 runs (65 atoms): 58 to 69 s each on one H100.", "r²SCAN+rVV10 points that settle a saddle, and its search for lower states, in the DFT code (65 atoms): 108 s on one H100."]}